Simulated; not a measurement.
{"formula": "TaNb2Se4S2", "space_group": "Cm", "property": "electric field gradients and quadrupole couplings", "method": {"name": "r²SCAN+rVV10", "program": "dft", "known_error": "In our tests on 74 crystals, none a known magnet or with a U, 83 quadrupole couplings lay typically 10% from the measured ones, but small ones can be far off, and in four salts with nearly degenerate d orbitals Fe's Mössbauer splittings were mostly 1.6 to 3 times too large."}, "notes": ["The gradients are for atoms at rest. Vzz is the tensor's principal value of largest size. A coupling is the size of eQVzz/h, for the isotope's tabulated quadrupole moment Q (Stone, IAEA, INDC(NDS)-0833, 2021). A site's number counts its element's sites in the structure's order.", "Spin–orbit coupling is left out, which can move the gradients at and beside Ta. In our tests it moved some heavy elements' by next to nothing, and Bi's in Bi₂Se₃ by over half.", "The remaining notes are on the crystal's structure and ground state.", "r²SCAN+rVV10 can give a metal moments that are too large, or that the real one lacks, and can choose the wrong order."], "caution": "The crystal's structure or ground state is in some doubt; see the notes after the results.", "structure": {"cell": {"a": 5.909, "b": 3.415, "c": 19.308, "beta": 95.94}, "sites": [["Ta", "2a", 0, 0, 0], ["Nb", "2a", 0.2206, 0, 0.6721], ["Nb", "2a", 0.437, 0, 0.331], ["Se", "2a", 0.0745, 0, 0.2431], ["Se", "2a", 0.1338, 0, 0.4189], ["Se", "2a", 0.5238, 0, 0.5843], ["Se", "2a", 0.5832, 0, 0.76], ["S", "2a", 0.3044, 0, 0.9203], ["S", "2a", 0.3583, 0, 0.0799]], "relaxed_in": "r²SCAN+rVV10", "starting_structure": "a calculated one from the Alexandria database"}, "values": {"sites": {"Ta": {"Vzz_1e21_V_per_m2": -16.6, "asymmetry": 0.14, "isotope": "181Ta", "quadrupole_coupling_size_MHz": 1271, "highest_NQR_line_MHz": 272}, "Nb1": {"Vzz_1e21_V_per_m2": -7.77, "asymmetry": 0.02, "Vzz_axis": "at 49° to its shortest bond (to Se)", "isotope": "93Nb", "quadrupole_coupling_size_MHz": 60.1, "highest_NQR_line_MHz": 10.0}, "Nb2": {"Vzz_1e21_V_per_m2": -7.81, "asymmetry": 0.02, "Vzz_axis": "at 49° to its shortest bond (to Se)", "isotope": "93Nb", "quadrupole_coupling_size_MHz": 60.4, "highest_NQR_line_MHz": 10.1}, "Se1": {"Vzz_1e21_V_per_m2": -6.34, "asymmetry": 0.02}, "Se2": {"Vzz_1e21_V_per_m2": -6.02, "asymmetry": 0.02}, "Se3": {"Vzz_1e21_V_per_m2": -5.98, "asymmetry": 0.03}, "Se4": {"Vzz_1e21_V_per_m2": -6.05, "asymmetry": 0.02}, "S1": {"Vzz_1e21_V_per_m2": -4.55, "asymmetry": 0.02, "isotope": "33S", "quadrupole_coupling_size_MHz": 7.63, "highest_NQR_line_MHz": 3.82}, "S2": {"Vzz_1e21_V_per_m2": -4.59, "asymmetry": 0.02, "isotope": "33S", "quadrupole_coupling_size_MHz": 7.7, "highest_NQR_line_MHz": 3.85}}}, "ground_state": {"method": "r²SCAN+rVV10", "program": "dft", "energy_above_hull_meV_per_atom": 13, "magnetic_order": "antiferromagnetic", "kind_of_order_is_decided_in_this_method": false}, "notes_on_the_results": {"notes": ["By Löwdin's projections, Nb1's d orbitals hold 4.10 electrons, and dxy + dx²−y² − (dxz + dyz)/2 − dz² is −0.03, with z along the axis of Vzz; Nb2's d orbitals hold 4.10 electrons, and dxy + dx²−y² − (dxz + dyz)/2 − dz² is −0.03, with z along the axis of Vzz. These counts move charge from anions to cations, so they compare only between sites with like neighbours, and to about 0.03 electron. A positive imbalance makes Vzz more positive, but uneven p orbitals, which aren't counted, often outweigh it.", "At Ta, Se1, Se2, Se3, Se4, S1 and S2, a coarser mesh of k-points may change the gradient by up to a quarter, or by 0.04 × 10²¹ V/m² where it is small.", "The gradients are those of the magnetic state, whose order, uneven filling of the orbitals or slight distortion can give a site a gradient or an asymmetry that the structure's symmetry forbids. Where it makes a site's atoms differ, the largest is given. Vzz runs from −16.6 to −14.8 at Ta, from −6.34 to −5.92 at Se1, from −6.02 to −5.47 at Se2, from −5.98 to −5.37 at Se3, from −6.05 to −5.57 at Se4, from −4.55 to −4.33 at S1 and from −4.59 to −4.41 at S2. An NQR line leaves out the hyperfine field of that order, which would split it.", "The remaining notes are on the crystal's structure and ground state.", "The crystal's structure is within 0.1 Å of space group R3m.", "The crystal's relaxation began in space group P3m1 with 9 atoms in the primitive cell, and didn't keep that symmetry.", "The magnetic order is undecided, since the lowest states are too close to rank with confidence.", "The ground state's bands, in r²SCAN+rVV10, touch or overlap only slightly, and that functional can close a real gap.", "Spin–orbit coupling takes the ground state's density of states at the Fermi level from 0.19 to 0.44 per eV per atom."]}, "run_times": {"this_property": ["r²SCAN+rVV10 single point with electric field gradients, 2 runs (36 atoms, spin-polarised): 3.7 min (80 k-points) and 11 min (160 k-points) on 16 vCPUs (AMD EPYC).", "r²SCAN+rVV10 single point (36 atoms, 160 k-points, spin-polarised): 10 min on 16 vCPUs (AMD EPYC).", "Together these used 6.6 vCPU-hours."]}}